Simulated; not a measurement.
{"formula": "CaLa3In12", "space_group": "P4/mmm", "property": "optical response and colour of a metal", "method": {"name": "r²SCAN", "program": "dft", "known_error": "In our tests on 21 metals, its reflectance near 633 nm missed the measured one by 4 percentage points in the median, but by 19 to 28 in copper, TiN and AuAl₂, and in an earlier test by 38 in VN."}, "notes": ["The spectrum is that of independent particles, without local fields or spin–orbit coupling. The free electrons' damping isn't calculated, but taken as 0.1 eV. The transitions between bands are smeared by 0.1 eV, and their lifetimes, which would smooth peaks and dips, are left out.", "A reflectance is a flat surface's at normal incidence, and the colour is that of its mirror reflection in daylight. They and ε are means over polarisations. The film is free-standing and has that mean ε, and the sunlight is AM1.5G. The sphere is far smaller than the wavelength, and a value for a range is a mean over photon energy.", "r²SCAN misplaces the f levels of La, so the transitions from or to them are unreliable.", "The lowest plasmon is taken as the first energy at which ε₁ rises through zero with an ε₂ under 2, or under 5 if that zero is sharp. The strongest peak of energy loss can lie far higher. Over 8 eV ε₁ often grazes zero, so the plasmon can be many eV wide, and another zero could have counted. Its energy hasn't been tested against measurement."], "values": {"unscreened_plasma_energy_of_free_electrons_eV": 5.34, "least_unscreened_plasma_energy_over_polarisations_eV": 5.04, "polarisation_of_plasmon_and_onset": "none, as they are those of the mean ε", "lowest_plasmon_eV": 11.7, "interband_onset_eV": null, "reflectance_percent": {"450 nm": 71, "550 nm": 77, "633 nm": 77, "650 nm": 77}, "permittivity_at_633_nm": {"ε1": -22, "ε2": 22}, "interband_ε2": {"0.5 eV": 57, "0.75 eV": 49, "1 eV": 51, "1.25 eV": 44, "1.5 eV": 39, "2 eV": 20, "3 eV": 6.7, "5 eV": 6.9}, "plasmonic_quality_−ε1/ε2_at_633_nm": 1.0, "colour_CIELAB": {"L*": 90, "a*": -2, "b*": 4, "C*": 4}, "sunlight_absorbed_by_an_opaque_piece_percent": 26, "daylight_through_a_10_nm_film_percent": 22, "width_of_hyperbolic_range_eV": 0.0, "absorption_of_a_small_sphere_in_water_um2_per_um3": {"400 to 700 nm": 16, "700 to 1350 nm": 2.9}, "mean_interband_ε2_from_800_to_2500_nm": 47}, "structure": {"cell": {"a": 4.75, "c": 18.987}, "sites": [["Ca", "1a", 0, 0, 0], ["La", "1b", 0, 0, 0.5], ["La", "2g", 0, 0, 0.2476], ["In", "1c", 0.5, 0.5, 0], ["In", "1d", 0.5, 0.5, 0.5], ["In", "2h", 0.5, 0.5, 0.2511], ["In", "4i", 0, 0.5, 0.1207], ["In", "4i", 0, 0.5, 0.374]], "relaxed_in": "r²SCAN", "starting_structure": "a calculated one from the Alexandria database"}, "ground_state": {"method": "r²SCAN", "program": "dft", "energy_above_hull_meV_per_atom": 21, "magnetic_order": "none"}, "notes_on_the_results": {"notes": ["The free electrons' plasma energy is 5.34 eV (5.5 across c and 5.0 along c). With the transitions between bands, the lowest plasmon lies at 11.70 eV, where the mean ε₁ rises through zero and ε₂, with the free electrons' part, is 0.18.", "Up to 8 eV, the mean ε₂ of the transitions between bands has a local peak of 7.7 at 4.2 eV. It is already over 1 at 0.3 eV, the lowest energy that is looked at, so no onset is given. A clear window, in which it stays under 1 just above the plasmon, is looked for only where the plasmon lies under 5 eV.", "The absorption of a small sphere of it in water has no strong, clear peak between 0.5 and 5 eV, but rises to 78 μm² per μm³ by 5 eV. The sphere's plasmon needs ε₁ near −3.5 and a small ε₂."]}, "run_times": {"this_property": ["r²SCAN single point with independent-particle optics (16 atoms, 243 k-points, 261 bands, k·p interpolation between the k-points): 60 s on 16 vCPUs (AMD EPYC)."]}}